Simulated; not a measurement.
{"formula": "LaIr5P2", "space_group": "Immm", "property": "relaxed structure and formation energy", "method": {"name": "r²SCAN", "program": "our DFT code", "known_error": "On compounds other than oxides and halides in our tests, it missed measured formation enthalpies by 0.06 eV per atom and volumes by 1.6% on average. Its competing phases and elements may have used any of our builds. Put on one zero, their energies agreed within 0.13 meV per atom in nine of ten, but about one magnetic run in fifty ended in another state."}, "notes": ["A learned potential took the relaxation's first steps, and DFT finished it. No distortion of lower symmetry was looked for, except any that an order of spins or orbitals brings, so the crystal may be unstable against one.", "The values with spin–orbit coupling rest on a further run, with no atom moved. All the others leave it out. In our tests on six compounds, our DFT code and VASP differed by 0.01 eV per atom on average in the coupling's effect on the formation energy.", "The hull is built from a list of measured and predicted phases of these elements, in the same method. Most of those were relaxed by a learned potential and then loosely by DFT, which in a few left the potential's cell as it was.", "In our tests the cohesive energies of 22 transition metals missed by 0.4 eV per atom on average, and a compound carries its elements' errors in proportion.", "The states at the Fermi level are averaged over about 0.1 eV.", "A label such as Ir1 counts that element's sites, in the structure's order.", "The formation energy is relative to double hcp La, fcc Ir and black P (measured enthalpies usually start from red P or else from white P, which lies higher).", "Our list of phases has no other structure of this formula, so none was compared."], "structure": {"cell": {"a": 3.978, "b": 6.832, "c": 9.378}, "sites": [["La", "2a", 0, 0, 0], ["Ir", "2d", 0.5, 0, 0.5], ["Ir", "8l", 0, 0.2029, 0.3515], ["P", "4j", 0.5, 0, 0.2557]], "relaxed_in": "r²SCAN", "before_relaxation": {"source": "a calculated one from the Alexandria database", "space_group": "Immm", "cell": {"a": 3.996, "b": 6.891, "c": 9.423}, "sites": [["La", "2a", 0, 0, 0], ["Ir", "2d", 0.5, 0, 0.5], ["Ir", "8l", 0, 0.2026, 0.3516], ["P", "4j", 0.5, 0, 0.2547]]}}, "values": {"formation_energy_eV_per_atom": -0.735, "energy_above_hull_meV_per_atom": 0, "cohesive_energy_eV_per_atom": 6.52, "band_gap_eV": 0.0, "states_at_fermi_level_per_eV_per_atom": 0.4, "unenhanced_sommerfeld_coefficient_mJ_per_K2_per_mol_of_atoms": 0.94, "density_g_per_cm3": 15.14, "volume_Å3_per_atom": 15.93, "magnetic_order": "none", "formation_energy_with_spin_orbit_eV_per_atom": -0.713, "band_gap_with_spin_orbit_eV": 0.0, "states_at_fermi_level_with_spin_orbit_per_eV_per_atom": 0.42, "dimensions_of_bonding": 3, "is_polar": false, "nearest_neighbours_Å": {"Ir–P": 2.26, "La–P": 3.12}, "neighbours": {"La": "4 P at 3.12 Å, 14 Ir (8 at 3.16, 2 at 3.42 and 4 at 3.58 Å) and 2 La at 3.98 Å", "Ir1": "2 P at 2.29 Å (180° apart), 8 Ir at 2.80 Å and 2 La at 3.42 Å", "Ir2": "3 P (1 at 2.26 and 2 at 2.59 Å), 6 Ir at 2.77 to 2.83 Å and 3 La (2 at 3.16 and 1 at 3.58 Å)", "P": "7 Ir (2 at 2.26, 1 at 2.29 and 4 at 2.59 Å) and 2 La at 3.12 Å"}, "lowest_mixture_of_other_formulas": [{"formula": "La4Ir8P7", "space_group": "P2_1/m", "share_of_atoms": 0.594, "formation_energy_eV_per_atom": -1.154, "structure_is_by_analogy": true}, {"formula": "Ir", "share_of_atoms": 0.312}, {"formula": "Ir2P", "space_group": "Fm-3m", "share_of_atoms": 0.094, "formation_energy_eV_per_atom": -0.475, "structure_is_from": "the Materials Project"}], "energy_above_that_mixture_meV_per_atom": -5}, "notes_on_the_results": {"notes": ["Through its 4 P, La shares edges with 2 La and 4 Ir, and corners with 20 Ir. Through its 2 P, Ir1 shares corners with 4 La and 12 Ir (Ir–P–Ir 70 to 116°). Through its 3 P, Ir2 shares edges with 1 La and 3 Ir, and corners with 4 La and 12 Ir (Ir–P–Ir 70 to 139°).", "The relaxed crystal is itself among the listed phases, one from Alexandria.", "No lower state came from starting with parallel spins."]}, "run_times": {"relaxation_and_ground_state": ["The learned potential PET-MAD, first guess at the structure, which DFT may not use (8 atoms): 15 s on 4 vCPUs (Intel Xeon).", "Our DFT code, r²SCAN single point, 5 runs (8 atoms): from 11 s (72 k-points, spin-polarised) to 22 s (720 k-points) on 4 vCPUs (AMD EPYC), summing to 78 s.", "Our DFT code, r²SCAN relaxation (8 atoms, 288 k-points, 5 steps): 9 s on 16 vCPUs (AMD EPYC).", "Our DFT code, r²SCAN single point with band energies (8 atoms, 360 k-points, bands at 286 k-points): 12 s on 16 vCPUs (AMD EPYC).", "Our DFT code, r²SCAN single point with density of states (8 atoms, 135 k-points, 1,080-point k-mesh for the density of states): 18 s on 4 vCPUs (AMD EPYC).", "Our DFT code, r²SCAN+SOC single point with density of states (8 atoms, 135 k-points, 1,080-point k-mesh for the density of states): 22 s on 16 vCPUs (AMD EPYC).", "Together these used 19 vCPU-minutes."]}}